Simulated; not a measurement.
{"formula": "C10H18N2O7", "space_group": "Pc", "property": "surface energy and band edges", "of": {"face": "(1 0 0)", "terminations": ["H (out of CH2), with O (out of HO2) at 0.59 Å, H at 1.31 Å, CH (out of CH2) at 1.77 Å and C at 1.98 Å beneath it as cut", "H (out of CH2), with H at 0.64 Å, C at 1.06 Å, HO (out of HO2) at 1.19 Å, H at 1.47 Å, CH (out of CH2) at 1.74 Å and O at 2.66 Å beneath it as cut"]}, "method": {"name": "r²SCAN+rVV10 on a slab", "program": "dft"}, "notes": ["The cut isn't flat, but goes round some atoms.", "The slab's two sides differ, so its energy and stress are their means, and any pair of numbers is in the order of the terminations.", "The slab is bare and stoichiometric. A learned potential (PET-OMat) chose its cut.", "The remaining notes are on the crystal's structure and ground state.", "The gap in r²SCAN+rVV10 is typically 20 to 30% too narrow, by our tests."], "caution": "Some of these results are doubtful; see the notes after them.", "structure": {"cell": {"a": 7.043, "b": 8.059, "c": 10.266, "beta": 105.71}, "sites": [["C", "2a", 0, 0.0201, 0], ["C", "2a", 0.0964, 0.1317, 0.9198], ["C", "2a", 0.2493, 0.4444, 0.1336], ["C", "2a", 0.2821, 0.3743, 0.2753], ["C", "2a", 0.4901, 0.0973, 0.7612], ["C", "2a", 0.516, 0.2171, 0.4533], ["C", "2a", 0.6304, 0.4606, 0.3422], ["C", "2a", 0.6625, 0.1207, 0.8877], ["C", "2a", 0.7229, 0.152, 0.509], ["C", "2a", 0.7851, 0.4278, 0.2666], ["H", "2a", 0.0358, 0.2576, 0.91], ["H", "2a", 0.0817, 0.0963, 0.5235], ["H", "2a", 0.1575, 0.1217, 0.748], ["H", "2a", 0.1841, 0.268, 0.2721], ["H", "2a", 0.252, 0.1407, 0.9763], ["H", "2a", 0.2522, 0.4659, 0.3457], ["H", "2a", 0.4065, 0.1181, 0.4301], ["H", "2a", 0.4816, 0.2972, 0.5295], ["H", "2a", 0.5169, 0.2351, 0.2554], ["H", "2a", 0.5453, 0.4292, 0.8023], ["H", "2a", 0.6121, 0.1566, 0.9754], ["H", "2a", 0.7008, 0.4813, 0.4495], ["H", "2a", 0.7321, 0.0913, 0.6051], ["H", "2a", 0.7519, 0.2214, 0.8648], ["H", "2a", 0.7993, 0.0892, 0.3356], ["H", "2a", 0.8312, 0.2516, 0.5279], ["H", "2a", 0.9914, 0.0786, 0.0939], ["H", "2a", 0.9904, 0.4761, 0.6514], ["O", "2a", 0.0713, 0.0588, 0.7908], ["O", "2a", 0.0776, 0.4871, 0.5817], ["O", "2a", 0.3748, 0.4311, 0.0723], ["O", "2a", 0.3717, 0.2167, 0.7345], ["O", "2a", 0.4829, 0.0324, 0.1924], ["O", "2a", 0.8283, 0.2822, 0.2457], ["O", "2a", 0.8592, 0.4421, 0.7308], ["N", "2a", 0.4903, 0.3178, 0.3271], ["N", "2a", 0.7927, 0.0273, 0.4235]], "relaxed_in": "r²SCAN+rVV10", "starting_structure": "a measured one from the Crystallography Open Database", "slab": {"atoms": 222, "thickness_A": 20.3, "surface_cell": {"a": 8.06, "b": 10.27, "gamma": 90.0}}}, "values": {"mean_surface_energy_J_per_m2": null, "ionisation_energy_eV": null, "electron_affinity_eV": null}, "ground_state": {"method": "r²SCAN+rVV10", "program": "dft", "energy_above_hull_meV_per_atom": 168, "magnetic_order": "none"}, "notes_on_the_results": {"notes": ["Those differ slightly, which adds to the error of any difference between the runs, and can by itself fail a check.", "As cut, the slab has an electric field inside, from a polar cut or from charge that passes between its sides, and it wasn't relaxed. Another termination of this face needn't have one. Such a field tilts a slab's levels, and makes its energy depend on its thickness. So its figures are unreliable, and none is given as a value.", "The cut breaks 2.4 H–O (1.41 Å) bonds per nm², besides 2.4 H···O (1.73 Å) hydrogen bonds, for the two new faces together."], "on_the_method": {"known_error": "None applies, since it gives no value."}}, "run_times": {"this_property": ["The learned potential PET-OMat, first guess at the structure, which DFT may not use (74 atoms): 50 s on 4 vCPUs (AMD EPYC).", "The learned potential PET-OMat, screening and relaxations of candidate slabs, 8 runs: from 10 s (at most 128 atoms) to 11 min (at most 200 atoms, 6 faces) on 16 vCPUs, summing to 32 min.", "r²SCAN+rVV10 relaxation in a fixed cell, 4 runs (6 k-points, cell with vacuum): from 62 s (148 atoms, 10 steps) to 2.2 min (222 atoms, 16 steps) on 16 vCPUs (AMD EPYC), summing to 6.9 min.", "r²SCAN+rVV10 single point, 15 runs: from 10 s (74 atoms, 18 k-points) to 9.4 min (222 atoms, 56 k-points, cell with vacuum) on 16 vCPUs (AMD EPYC), summing to 20 min.", "r²SCAN+rVV10 single point with band energies, 4 runs: from 9 s (74 atoms, 12 k-points, bands at 1 k-point) to 1.9 min (222 atoms, 6 k-points, bands at 17 k-points, cell with vacuum) on 16 vCPUs (AMD EPYC), summing to 3.9 min.", "HSE06 single point with band energies (74 atoms, 12 k-points, bands at 2 k-points): 39 s on 16 vCPUs (AMD EPYC).", "HSE06 single point, 2 runs (148 atoms, 4 k-points, cell with vacuum): 79 s to 1.7 min each on 16 vCPUs (AMD EPYC).", "r²SCAN+rVV10 single point (222 atoms, 6 k-points, cell with vacuum): 7.6 min on 16 vCPUs (AMD EPYC).", "r²SCAN+rVV10 single point (222 atoms, 40 k-points, cell with vacuum): 22 min on 32 vCPUs (AMD EPYC).", "Together these used 32 vCPU-hours.", "These runs were for 5 cuts of its faces together."]}}